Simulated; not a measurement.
{"formula": "AgZn2F6", "space_group": "P4_2/mnm", "property": "orbital make-up of the electronic states", "method": {"name": "r²SCAN, with Löwdin's projections of the states", "program": "our DFT code", "known_error": "In our tests on 61 crystals, our DFT code and VASP agreed within 0.05 eV on a centre and 1 point on a share nine times in ten, but another choice of orbitals often changes a share by 10 to 60% of itself, and typically moves a centre by 0.1 eV, or by 0.3 for an early metal's d and 0.7 for a metal's p."}, "notes": ["Our DFT code projects the states on free atoms' orbitals, made orthogonal by Löwdin's method, and our own script averages over energy, so counts and shares are approximate.", "A shell's centre is the mean energy of the middle 80% of its filled states, over all its element's atoms, and its marks are the means around their 10% and 90% points. Its count includes its share of the bonds, so a formally empty shell has one too.", "What a shell has below the lowest energy that is counted, as in the 2s bands of N, O and F, is left out, so its count can be short.", "In our tests against measurement (in arXiv:1505.05245 and arXiv:2007.11150), r²SCAN put the d states of Zn and Cd 1.6 to 3.2 eV too high.", "Energies are from the valence-band top, and states are counted down to −12 eV, or −17 for Zn 3d. A shell may have gaps between its marks, so its centre is a mean and needn't be a level. Weight in a distant band can pull a mark far out, and the centre too.", "The shares of the highest filled and the lowest empty state are means over any states that are degenerate with them. Those within 0.3 eV can differ, since a flatter band nearby can outweigh that state.", "The rest of the states lies in shells that aren't named, such as most elements' outer s, or in no orbital, as between the atoms. Most metals' empty p shells aren't projected on, so their neighbours' counts and shares take in part of that weight.", "The remaining notes are on the crystal's structure and ground state.", "r²SCAN can choose the wrong magnetic order, or give one to a crystal that really has none."], "caution": "The crystal's structure or ground state is in some doubt; see the notes after the results.", "structure": {"cell": {"a": 4.739, "c": 9.983}, "sites": [["Ag", "2a", 0, 0, 0], ["Zn", "4e", 0, 0, 0.3303], ["F", "4f", 0.3118, 0.3118, 0], ["F", "8j", 0.2925, 0.2925, 0.3192]], "relaxed_in": "r²SCAN", "starting_structure": "a calculated one from the Alexandria database"}, "values": {"filled_shells": {"Ag 4d": {"electrons_per_atom": 9.3, "centre_eV": -2.37, "lower_mark_eV": -4.9, "upper_mark_eV": -0.5}, "Zn 3d": {"electrons_per_atom": 9.9, "centre_eV": -3.66, "lower_mark_eV": -5.3, "upper_mark_eV": -1.7}, "F 2p": {"electrons_per_atom": 5.7, "centre_eV": -3.42, "lower_mark_eV": -5.6, "upper_mark_eV": -1.3}}, "shares_within_0.3_eV_of_the_valence_band_top_percent": {"Ag 4d": 52, "F 2p": 42, "Zn 3d": 5, "the rest": 1}, "shares_within_0.3_eV_of_the_conduction_band_bottom_percent": {"Ag 4d": 60, "F 2p": 35, "Zn 3d": 2, "the rest": 3}, "shares_of_the_highest_filled_state_percent": {"Ag 4d": 50, "F 2p": 43, "Zn 3d": 6, "the rest": 1}, "shares_of_the_lowest_empty_state_percent": {"Ag 4d": 61, "F 2p": 34, "Zn 3d": 1, "the rest": 4}}, "ground_state": {"method": "r²SCAN", "program": "our DFT code", "energy_above_hull_meV_per_atom": 38, "magnetic_order": "antiferromagnetic"}, "notes_on_the_results": {"notes": ["The remaining notes are on the crystal's structure and ground state.", "Without a U, the gap in r²SCAN of a compound with moments on an open d shell can be several times too narrow."]}, "run_times": {"this_property": ["Our DFT code, r²SCAN single point with density of states (36 atoms, 54 k-points, 432-point k-mesh for the density of states, spin-polarised): 4.2 min on 16 vCPUs (Intel Xeon)."]}}